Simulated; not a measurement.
{"formula": "BaP2", "space_group": "C2/m", "property": "spin–orbit splittings at the band edges", "method": {"name": "r²SCAN with spin–orbit coupling", "program": "dft", "known_error": "In our tests on 11 semiconductors with no atom heavier than tellurium, r²SCAN's split-off energies were typically 5% under the measured ones (in Carrier and Wei, arXiv:cond-mat/0403409), while its gaps are usually too narrow, and its spin splittings have had only one test against measurement (Sakano et al., arXiv:1205.3005)."}, "notes": ["The bands, and so the gap, were made self-consistent with spin–orbit coupling, with no atom moved.", "The crystal has an inversion, which with time reversal keeps every level twofold, so no band's spins are split.", "Coordinates of k are in the reciprocal axes of the conventional cell."], "caution": "The crystal's structure or ground state is in some doubt; see the notes after the results.", "values": {"r²SCAN_gap_without_the_coupling_eV": 0.16, "r²SCAN_gap_with_the_coupling_eV": 0.16, "valence_top_at": "near k = (0, 0.54, 0.5)", "conduction_bottom_at": "near k = (0.35, 0.47, −0.45)", "valence_spin_splitting_meV": 0, "valence_spin_splitting_coefficient_α_eV_Å": 0, "conduction_spin_splitting_meV": 0, "conduction_spin_splitting_coefficient_α_eV_Å": 0}, "structure": {"cell": {"a": 10.411, "b": 4.783, "c": 9.124, "beta": 122.73}, "sites": [["Ba", "4i", 0.2354, 0, 0.2567], ["P", "4i", 0.4243, 0, 0.6689], ["P", "4i", 0.434, 0, 0.059]], "relaxed_in": "r²SCAN+rVV10", "starting_structure": "a calculated one from the Alexandria database"}, "ground_state": {"method": "r²SCAN+rVV10", "program": "dft", "energy_above_hull_meV_per_atom": 134, "magnetic_order": "none"}, "notes_on_the_results": {"notes": ["Without the coupling, neither edge is a threefold level that lies clear of the other bands, so no split-off energy is given.", "The remaining notes are on the crystal's structure and ground state.", "The crystal lies 134 meV per atom above another structure of this formula, one from the Materials Project in space group P2_1/c.", "In r²SCAN+rVV10, a gap as narrow as this crystal's is often half the real one, or less."]}, "run_times": {"this_property": ["r²SCAN single point, 2 runs (6 atoms): 8 s (60 k-points) and 17 s (240 k-points) on 4 vCPUs (Intel Xeon).", "r²SCAN single point with band energies (6 atoms, 120 k-points, bands at 184 k-points): 7 s on 16 vCPUs (Intel Xeon).", "r²SCAN single point with band energies, 3 runs (6 atoms, 120 k-points): from 15 s (bands at 44 k-points) to 18 s (bands at 62 k-points) on 4 vCPUs (Intel Xeon), summing to 49 s.", "r²SCAN+SOC single point with band energies (6 atoms, 81 k-points, with a search for the band edges over many further k-points): 8 s on 16 vCPUs (Intel Xeon).", "Together these used 8.9 vCPU-minutes."]}}